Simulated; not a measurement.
{"formula": "Sr2GeO4", "space_group": "P2_1/c", "property": "barrier to an ion's migration", "of": {"ion": "Sr", "charge": 2, "mechanism": "vacancy", "path": "the easiest"}, "method": {"name": "r²SCAN in a supercell, on paths from nudged elastic bands in the learned potential PET-MAD", "program": "The DFT code, with UPET 0.3.1 and ASE 3.30 for the paths", "known_error": "For doubly charged ions in crystals without moments we have compared only four barriers with measurements, which plain r²SCAN missed by 0.1 to 0.3 eV, three of them too low."}, "notes": ["The barrier is the least energy, above the lowest form of one isolated vacancy, at which the hops that were found join into an endless path. The energy to make the vacancy, its binding to other defects, and zero-point motion are left out.", "The supercell has 56 atoms and repeats every 9.3 Å, with the crystal's lattice held. The vacancy is made by removing Sr²⁺, against a uniform background charge, so no polaron goes with it.", "The potential's own figures and the size corrections come from structures that the learned potential PET-MAD relaxed and DFT didn't. The potential was trained on r²SCAN, and has no notion of charge.", "Each energy has its own size correction, for the strain between the defect and its periodic copies, which the potential finds in a cell of 224 atoms. By a sum over point charges, the charge's interaction with its copies makes the barrier too high by about 0.8 eV divided by the static permittivity, which wasn't calculated.", "An element's sites are numbered in the order in which the structure lists them.", "The search follows a limited number of forms and hops, and can miss a lower path.", "Fixed settings of the search for hops, unless a run says otherwise: BFGS relaxes the defect's forms to 0.015 eV/Å or for 150 steps, whichever comes first. Each hop is first relaxed halfway along, in up to 5 of the roomiest ways past the atoms in between. Only hops that may bear on a barrier, and a few more, get a band, by one of those ways. Another way gets one only if its middle lies below that band's top, so a lower way can be missed. A band starts with 5 to 9 images between its ends, and has springs of 1 eV/Å² and the improved tangent. FIRE moves it to 0.3 eV/Å or for 25 steps, and then, with its top image climbing and looser limits for the others, to 0.04 eV/Å or for 80 steps. A band that passes a resting place is split there. A top image that hasn't settled is then moved on its own, by BFGS. A hop is given up if its ends relax to other places, if over 0.12 eV/Å is left on its top image, or if an atom jumps over 2.2 Å between images. In a larger cell BFGS relaxes each form and saddle to 0.01 eV/Å or for 110 steps, with a saddle kept from moving along its band. Any band still running 120 minutes into the search is stopped, and so is any relaxation at 180 minutes.", "Fixed settings of DFT's correction of a hop: it takes up to 10 quasi-Newton steps, which start from the potential's force constants and move no atom over 0.2 Å. They end once the next is predicted to change the energy by under 0.02 eV, or 0.06 after the last that is allowed, and that change is added. A saddle whose first forces reach 0.15 eV/Å (rms) is also tested by a step off it, if any step is left.", "The remaining notes are on the crystal's structure and ground state.", "The gap in r²SCAN is typically 20 to 30% too narrow, by our tests."], "structure": {"cell": {"a": 5.843, "b": 7.218, "c": 11.095, "beta": 116.92}, "sites": [["Sr", "4e", 0.0193, 0.0028, 0.3002], ["Sr", "4e", 0.2994, 0.6535, 0.571], ["Ge", "4e", 0.347, 0.217, 0.5821], ["O", "4e", 0.1437, 0.1693, 0.1379], ["O", "4e", 0.2653, 0.1709, 0.9253], ["O", "4e", 0.2754, 0.5176, 0.061], ["O", "4e", 0.3268, 0.7472, 0.3081]], "relaxed_in": "r²SCAN", "starting_structure": "a calculated one from the Materials Project"}, "values": {"barrier_eV": 1.76, "path_crosses_the_crystal": "along c", "hops_calculated_in_DFT": [{"between": "Sr2 and Sr1", "length_Å": 3.69, "saddle_above_the_lowest_form_eV": 1.48}, {"between": "Sr2 and Sr1", "length_Å": 3.77, "saddle_above_the_lowest_form_eV": 1.76}, {"between": "Sr2 and Sr1", "length_Å": 3.97, "saddle_above_the_lowest_form_eV": 1.76}, {"between": "Sr2 and Sr1", "length_Å": 3.75, "saddle_above_the_lowest_form_eV": 1.8}, {"between": "Sr2 and Sr1", "length_Å": 4.35, "saddle_above_the_lowest_form_eV": 1.85}, {"between": "Sr2 and Sr2", "length_Å": 3.83, "saddle_above_the_lowest_form_eV": 1.96}], "neighbours_of_the_moving_ion": {"at_the_limiting_saddle": "4 O at 2.30 to 2.64 Å and 3 Ge at 3.10 to 3.56 Å", "nearest_other_atom_there": "O at 3.26 Å", "nearest_O_there_had_they_not_moved": "1.65 to 3.15 Å", "nearest_O_when_it_is_on_its_lattice_site": "8 at 2.53 to 2.79 Å"}, "size_correction_in_the_barrier_eV": 0.04, "by_the_learned_potential_alone": {"barrier_eV": 1.72, "energies_along_the_limiting_hop_without_size_correction_eV": [0.0, 0.19, 0.69, 1.39, 1.69, 1.44, 1.11, 0.82, 0.68], "limiting_hop_bows_by_Å": 0.3}}, "ground_state": {"method": "r²SCAN", "program": "dft", "energy_above_hull_meV_per_atom": 0, "magnetic_order": "none"}, "notes_on_the_results": {"notes": ["As the potential relaxes it, without DFT, the vacancy is lowest at Sr2. It is 0.72 eV higher at Sr1.", "On the potential's vacancy and saddle, r²SCAN found forces of 0.17 eV/Å (rms). Relaxing them in r²SCAN moved atoms by up to 0.07 Å. That took 2 steps for the vacancy and 2 steps for the saddle.", "Of 15 candidate hops, the potential has a finished band for 7. With no correction for the cell's size, it has the limiting hop's top at 1.69 eV. The lowest hop that this calculation left to the potential is one from Sr2 to Sr1, of 3.83 Å, with its top at 2.33 eV. Those with no finished band include one from Sr2 to Sr2, of 4.03 Å, whose roughly relaxed middle lies at 2.69 eV.", "By the potential alone, on structures that it relaxed and with its size corrections, joining hops into one network in the (1 0 −2) plane takes no more than its own easiest path.", "Joining hops into one network in all three directions takes 1.80 eV, by a calculation that rests partly on structures which only the potential relaxed.", "In the supercell the potential has 1.84 eV for the saddle that limits its own easiest path, and on the same structures, with no atom moved, a second potential, PET-OMat, has 1.78 eV."]}, "run_times": {"this_property": ["The learned potential PET-MAD, relaxations and nudged elastic bands for a vacancy's hops, then single points of the smaller cell in PET-OMat (55 atoms, at least 7 paths, minima and saddles relaxed again with 223 atoms): 3.3 min on 16 vCPUs (Intel Xeon).", "The learned potential PET-MAD, finite-difference Hessian to precondition DFT's steps, 7 runs (55 atoms): 34 to 50 s each on 4 vCPUs, summing to 4.8 min.", "r²SCAN single point, 23 runs (55 atoms, 1 k-point, charged cell): 13 to 20 s each on 4 vCPUs (AMD EPYC), summing to 6.2 min.", "Together these used 97 vCPU-minutes."]}}